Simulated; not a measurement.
{"formula": "LaBr3", "space_group": "P6_3/m", "property": "an insulator's gap by self-consistent GW, the same whatever the starting functional", "method": {"name": "QSGW, starting from the crystal as relaxed in r²SCAN+rVV10", "program": "VASP 6.6.1; our DFT code", "as_run": ["QSGW, by VASP on top of our DFT code's G₀W₀, on the structure that r²SCAN+rVV10 relaxed in our DFT code, without spin–orbit coupling or phonons. Starting from HSE06, the levels and orbitals are iterated in both G and the screening."], "by_quantity": ["band gap, least direct gap: QSGW"], "in_general": "Quasiparticle self-consistent GW iterates the levels and orbitals until they reproduce themselves, so it doesn't depend on the starting functional. Its screening lacks the attraction between electrons and holes and is too weak, so its gaps were 0.55 eV wider than measured ones on average over 154 crystals (Großmann and colleagues, 2025). Spin–orbit coupling and phonons, which both narrow gaps, are left out. Our DFT code calculates the first step and VASP the further cycles. Our own scripts extrapolate the first step in plane waves and k-points, add the cycles' change, corrected for their coarse mesh, and interpolate onto denser bands."}, "notes": ["QSGW, by VASP on top of our DFT code's G₀W₀, on the structure that r²SCAN+rVV10 relaxed in our DFT code, without spin–orbit coupling or phonons. Starting from HSE06, the levels and orbitals are iterated in both G and the screening."], "caution": "Some of these results are doubtful; see the notes after them.", "structure": {"cell": {"a": 7.959, "c": 4.513}, "sites": [["La", "2c", "1/3", "2/3", 0.25], ["Br", "6h", 0.384, 0.0859, 0.25]], "relaxed_in": "r²SCAN+rVV10", "starting_structure": "a measured one from the Crystallography Open Database"}, "values": {"band_gap_by_QSGW_in_eV": 6.37, "least_direct_gap_by_QSGW_in_eV": 6.37}, "notes_on_the_results": {"notes": ["Band gap by QSGW: 6.37 eV, direct, at Γ. Other k-points, in another valley or along a flat band, lie so near an edge in energy that whether the gap is direct is too close to tell.", "Between the two edge states HSE06 gives a gap of 4.65 eV, one step of GW from it gives 6.04 and QSGW gives 6.37."], "on_the_method": {"caveats": ["The numerical error is about ±0.09 eV, its largest part from the first step's extrapolations."], "uncertainty_of_the_calculation": {"band gap": "0.09 eV"}}}, "run_times": {"this_calculation": ["Our DFT code, G₀W₀@HSE06 quasiparticle energies with their ground state (8 atoms, 16 k-points, 594 bands, 100 eV screening cutoff): 11 min on 4 vCPUs (AMD EPYC).", "Our DFT code, G₀W₀@HSE06 quasiparticle energies with their ground state (8 atoms, 36 k-points, 594 bands, 100 eV screening cutoff): 11 min on 16 vCPUs (AMD EPYC).", "Our DFT code, G₀W₀@r²SCAN quasiparticle energies with their ground state, 3 runs (8 atoms, 2 k-points): from 38 s (594 bands, 100 eV screening cutoff) to 3.0 min (1,254 bands, 165 eV screening cutoff) on 4 vCPUs, summing to 4.8 min.", "Our DFT code, G₀W₀@r²SCAN quasiparticle energies with their ground state (8 atoms, 2 k-points, 2,419 bands, 260 eV screening cutoff): 8.5 min on 16 vCPUs (AMD EPYC).", "Our DFT code, r²SCAN+rVV10 single point with band energies (8 atoms, 45 k-points, bands at 8 k-points): 7 s on 4 vCPUs (AMD EPYC)."]}}